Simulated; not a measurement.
{"formula": "AgZnF5", "space_group": "C2/c", "property": "magnetic ground state among collinear orders", "method": {"name": "r²SCAN", "program": "dft", "known_error": "On insulators without a U in our tests, it told rightly whether a magnet has a net moment or is an antiferromagnet in 124 of 135, missed measured ordered moments by 0.4 μB on average, and gave an order to 9 of 22 that really have none. Its competing phases and elements may have used any of our builds. Put on one zero, their energies agreed within 0.13 meV per atom in nine of ten, but about one magnetic run in fifty ended in another state."}, "caution": "Some of these results are doubtful; see the notes after them.", "values": {"magnetic_order": "none", "kind_of_order_is_decided_in_this_method": true, "net_moment_μB_per_formula_unit": 0.0}, "structure": {"cell": {"a": 8.927, "b": 6.127, "c": 8.518, "beta": 119.87}, "sites": [["Ag", "4a", 0, 0, 0], ["Zn", "4e", 0, 0.5062, 0.25], ["F", "4e", 0, 0.8089, 0.25], ["F", "8f", 0.0325, 0.3041, 0.4412], ["F", "8f", 0.2536, 0.4766, 0.841]], "relaxed_in": "r²SCAN", "starting_structure": "a calculated one from the Alexandria database"}, "ground_state": {"method": "r²SCAN", "program": "dft", "energy_above_hull_meV_per_atom": 77}, "notes_on_the_results": {"notes": ["The crystal's relaxation moved far from the starting structure.", "Another structure of this formula, one from the Materials Project in space group P-1, lies 10 meV per atom below the crystal.", "No lower state came from starting with parallel or opposed spins.", "In r²SCAN, a gap as narrow as this crystal's is often half the real one, or less."]}}